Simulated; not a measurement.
{"formula": "NbGa3", "space_group": "I4/mmm", "property": "Seebeck coefficient against doping and temperature", "of": {"carriers": "holes"}, "method": {"name": "Boltzmann equation at a constant relaxation time, on r²SCAN's bands with spin–orbit coupling", "program": "The DFT code and BoltzTraP2 26.3.1", "known_error": "In our tests on six undoped semimetals at 300 K, it had the wrong sign in four, and missed the measured coefficients by 9 to 177 μV/K. In later tests with the DFT code on ScAs and WSi₂, whose bands overlap by over 1 eV, it had the right signs, and missed their small coefficients by up to 7 μV/K. Our only test on a doped crystal whose bands overlap by over 0.1 eV in r²SCAN was Cu₃SbSe₄, which is really a semiconductor, and there it missed measured coefficients by up to 340 μV/K."}, "notes": ["BoltzTraP2 interpolated the bands from 801 k-points that symmetry leaves distinct, and misses further points near the edges by about 4 meV.", "Each mass is that of one parabolic band with as many holes and the same conductivity or Seebeck coefficient. Those are of the holes alone, and count the undoped crystal's own among them.", "The values without an axis are for grains of all orientations side by side.", "While one sign of carrier conducts, the coefficient depends on how the relaxation time changes with energy, and not on its length. The second set of values has scattering in proportion to the density of states, which in doped crystals missed measurements by more, nearly always falling short, and sometimes had the wrong sign. Among undoped semimetals it had the measured sign in CoSi, NbP, NbAs, TaAs and ScAs, but on r²SCAN's bands not in Fe₂VAl.", "Doping only moves the Fermi level in the static crystal's bands, which is crude at 10²¹ per cm³. Phonon drag and polarons are left out, and whether the crystal can be so doped or so heated isn't calculated."], "caution": "Some of these results are doubtful; see the notes after them.", "structure": {"cell": {"a": 3.791, "c": 8.721}, "sites": [["Nb", "2a", 0, 0, 0], ["Ga", "2b", 0, 0, 0.5], ["Ga", "4d", 0, 0.5, 0.25]], "relaxed_in": "r²SCAN", "starting_structure": "a measured one from the Crystallography Open Database"}, "values": {"net_doping_per_cm3": [1e+18, 1e+19, 1e+20, 1e+21], "seebeck_coefficient_microvolt_per_K": {"300 K": [-4, -4, -3, 15], "600 K": [3, 3, 4, 24], "900 K": [7, 7, 9, 29]}, "seebeck_coefficient_with_scattering_by_density_of_states_microvolt_per_K": {"300 K": [-21, -21, -17, 12], "600 K": [-30, -29, -27, 6], "900 K": [-25, -24, -23, 0]}, "seebeck_coefficient_by_axis_microvolt_per_K": {"a": {"300 K": [5, 5, 5, 14], "600 K": [16, 16, 16, 24], "900 K": [22, 22, 23, 33]}, "c": {"300 K": [-21, -21, -20, 18], "600 K": [-21, -21, -18, 24], "900 K": [-19, -18, -15, 23]}}, "conductivity_over_relaxation_time_1e18_per_ohm_m_s": {"300 K": [82, 82, 81, 87], "600 K": [85, 85, 85, 93], "900 K": [90, 90, 90, 98]}, "conductivity_over_relaxation_time_by_axis_1e18_per_ohm_m_s": {"a": {"300 K": [82, 82, 82, 93], "600 K": [83, 83, 84, 95], "900 K": [85, 85, 86, 97]}, "c": {"300 K": [82, 81, 79, 75], "600 K": [90, 89, 88, 88], "900 K": [100, 100, 99, 100]}}, "undoped_seebeck_coefficient_microvolt_per_K": {"300 K": -4, "600 K": 3, "900 K": 7}, "undoped_seebeck_coefficient_with_scattering_by_density_of_states_microvolt_per_K": {"300 K": -21, "600 K": -30, "900 K": -25}, "undoped_seebeck_coefficient_by_axis_microvolt_per_K": {"a": {"300 K": 5, "600 K": 16, "900 K": 22}, "c": {"300 K": -21, "600 K": -21, "900 K": -19}}, "undoped_conductivity_over_relaxation_time_1e18_per_ohm_m_s": {"300 K": 82, "600 K": 85, "900 K": 90}, "undoped_conductivity_over_relaxation_time_by_axis_1e18_per_ohm_m_s": {"a": {"300 K": 82, "600 K": 83, "900 K": 85}, "c": {"300 K": 82, "600 K": 90, "900 K": 100}}, "undoped_carriers_of_each_sign_per_cm3": {"300 K": 5e+20, "600 K": 5.7e+20, "900 K": 6.7e+20}, "fermi_level_below_the_valence_band_top_eV": {"300 K": [0.34, 0.35, 0.35, 0.44], "600 K": [0.34, 0.34, 0.35, 0.44], "900 K": [0.33, 0.33, 0.34, 0.44]}, "conductivity_mass_in_electron_masses": {"300 K": [0.33, 0.33, 0.34, 0.43], "600 K": [0.36, 0.36, 0.37, 0.45], "900 K": [0.4, 0.4, 0.4, 0.48]}, "seebeck_mass_in_electron_masses": {"300 K": [0.7, 0.7, 0.78, 1.5], "600 K": [0.86, 0.86, 0.91, 1.2], "900 K": [0.94, 0.95, 0.97, 1.2]}, "highest_power_factor_over_relaxation_time_1e10_W_per_m_K2_s": {"300 K": 1.9, "600 K": 5.3, "900 K": 8.4}, "doping_at_that_power_factor_per_cm3": {"300 K": 1e+21, "600 K": 1e+21, "900 K": 1e+21}, "seebeck_coefficient_at_that_power_factor_microvolt_per_K": {"300 K": 15, "600 K": 24, "900 K": 29}, "overlap_of_these_bands_eV": 0.49}, "ground_state": {"method": "r²SCAN", "program": "dft", "energy_above_hull_meV_per_atom": 0, "magnetic_order": "none"}, "notes_on_the_results": {"notes": ["The undoped crystal's own electrons and holes change the coefficient by 10 μV/K or more up to 10²¹ per cm³ at 300 K, up to 10²¹ at 600 K and up to 10²¹ at 900 K, and the second set's often at heavier doping and lower temperature too. Those values, of which some even have their sign reversed, hang on the overlap, and on giving electrons and holes the same relaxation time. HSE06 gives these bands no gap.", "The bands have an overlap of 0.49 eV, against an overlap of 0.53 eV without spin–orbit coupling. A narrow gap or an overlap can change much with the method, and these results with it.", "Within 0.3 eV of their top, the valence bands have maxima at a point near k = (0, 0, 0.65) (2 valleys). Here k is in the reciprocal axes of the conventional cell. Valleys with a barrier of under 15 meV between them count as one.", "If the real crystal has a gap, even HSE06 may leave it too narrow or closed, since the structure was relaxed without one, which can move the bonds that set it.", "The undoped values hang on the overlap, and the coefficient above all on the assumption that electrons and holes have the same relaxation time. At 600 and 900 K the two sets disagree even in its sign, so the bands alone don't settle it.", "The highest power factor is sought among the dopings of 10¹⁷ to 10²¹ per cm³ that give the coefficient the carriers' own sign, and leave the Fermi level within 0.5 eV of the overlap. At 300, 600 and 900 K it is still rising at one of those limits. At 300, 600 and 900 K its coefficient is under 100 μV/K in size, so the carriers' own conduction of heat would leave a poor thermoelectric."]}, "run_times": {"this_property": ["r²SCAN+SOC single point with band energies, 4 runs (4 atoms, 864 k-points): from 10 s (bands at 66 k-points) to 13 s (bands at 247 k-points) on 16 vCPUs (AMD EPYC), summing to 47 s.", "BoltzTraP2, band interpolation and Boltzmann transport (4 atoms, 6 bands, 801 irreducible k-points): 50 s on 4 vCPUs (AMD EPYC).", "BoltzTraP2, band interpolation and search for valleys (4 atoms, 6 bands, 801 irreducible k-points): 41 s on 4 vCPUs (AMD EPYC).", "Together these used 19 vCPU-minutes."]}}